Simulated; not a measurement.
{"formula": "NiRu2", "space_group": "C2/c", "property": "Bader charges", "method": {"name": "r²SCAN, with Bader's analysis of the density", "program": "our DFT code", "known_error": "In our tests on over 100 crystals, our DFT code's and VASP's mean charges of an element differed by 0.01 e in the median, and by about 0.3 e at most, in perchlorates, where our DFT code's match a calculation with all the electrons."}, "notes": ["A Bader charge is not an oxidation state: in a salt it's usually smaller, and in an alloy it also counts how the atoms share the space.", "Our own script averages the atoms' charges, and gives any maximum of the density on a bond between two like atoms of a non-metal or metalloid to those atoms.", "Electrons between the atoms, as in an electride, count as an atom's unless the density has a maximum there."], "caution": "The crystal's structure or ground state is in some doubt; see the notes after the results.", "values": {"mean_charges_e": {"Ni": 0.03, "Ru": -0.01}, "mean_basin_volumes_Å3": {"Ni": 10.3, "Ru": 13.6}}, "structure": {"cell": {"a": 7.854, "b": 4.537, "c": 5.034, "beta": 122.99}, "sites": [["Ni", "4e", 0, 0.083, 0.25], ["Ru", "8f", 0.1694, 0.4138, 0.7501]], "relaxed_in": "r²SCAN", "starting_structure": "a calculated one from the Alexandria database"}, "ground_state": {"method": "r²SCAN", "program": "our DFT code", "energy_above_hull_meV_per_atom": 68, "magnetic_order": "ferromagnetic", "kind_of_order_is_decided_in_this_method": false}, "notes_on_the_results": {"notes": ["The remaining notes are on the crystal's structure and ground state.", "The magnetic order is undecided, since the lowest states are too close to rank with confidence. DFT often gives a metal weak moments that the real one lacks, so this one's may not be real."]}, "run_times": {"this_property": ["Our DFT code, r²SCAN single point with Bader charges (6 atoms, 1,152 k-points, spin-polarised): 83 s on 16 vCPUs (Intel Xeon)."]}}